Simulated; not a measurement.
{"formula": "Ba3Hf2O7", "space_group": "I4/mmm", "property": "point defect", "of": {"defect": "Ba vacancy", "site": ["Ba", "4e", 0, 0, 0.1861]}, "method": {"name": "HSE06 supercell at one k-point, with the atoms held where r²SCAN left them after a search in PBEsol, and corrected for its size", "program": "VASP 6.6.1, with our DFT code for the band gap and the permittivities, and pydefect 0.10.1 for the correction", "known_error": "This sort of defect wasn't checked systematically, but donors' levels deeper than 0.1 eV were 0.3 eV from measured ones on average, and anion vacancies' 0.5 eV; it binds localised holes less deeply than our study in r²SCAN, by up to 2 eV in the widest gaps."}, "notes": ["At a charge of 0 or above, the vacancy's holes can bond the anions around it in many ways. So further starting structures brought those anions together, or moved one towards the empty site. The most promising new structures, if any, were also relaxed in r²SCAN, and count where it finds them clearly lower. A still lower one isn't ruled out.", "Only the nearest neighbours are listed, so longer bonds may be left out.", "The remaining notes are on the crystal's structure and ground state.", "The gap in r²SCAN is typically 20 to 30% too narrow, by our tests."], "caution": "Some of these results are doubtful; see the notes after them.", "values": {"host_band_gap_eV": 5.19, "stable_charges": null, "transition_levels": [{"charges": "+2/0", "above_valence_band_eV": null, "below_conduction_band_eV": null}, {"charges": "0/-1", "above_valence_band_eV": 0.48, "below_conduction_band_eV": 4.7}, {"charges": "-1/-2", "above_valence_band_eV": 0.78, "below_conduction_band_eV": 4.4}]}, "structure": {"cell": {"a": 4.174, "c": 21.815}, "sites": [["Ba", "2a", 0, 0, 0], ["Ba", "4e", 0, 0, 0.1861], ["Hf", "4e", 0, 0, 0.4032], ["O", "2b", 0, 0, 0.5], ["O", "4e", 0, 0, 0.3078], ["O", "8g", 0, 0.5, 0.0958]], "relaxed_in": "r²SCAN", "starting_structure": "a calculated one from the Materials Project"}, "ground_state": {"method": "r²SCAN", "program": "our DFT code", "energy_above_hull_meV_per_atom": 0, "magnetic_order": "none"}, "notes_on_the_results": {"notes": ["Charges from +2 to −2 were calculated, in a supercell of 108 atoms whose images lie 12.5 Å apart. There, at one mean-value k-point, away from Γ, VASP relaxed 28 defect structures with PBEsol, and then, with r²SCAN, the best at each charge that the defect held. A relaxation stops, often at its first step in the second functional, once it is predicted to gain under 4 meV more in the first or 8 meV in the second, and that gain is counted. One that runs out of steps may have up to 50 meV left. The size correction (after Kumagai and Oba) uses a static permittivity of 22 to 34 by axis. Of two sites it is on the one that is lowest at a charge of −2, by 0.57 eV in PBEsol. Its other charges were started only there, and on another site its levels may differ.", "VASP then ran HSE06 on four of the defect's structures and on the perfect cell, with the atoms held. Those are the states that were stable in r²SCAN or might become so, and the hybrid hasn't tested any other charge. The valence-band top is the perfect cell's highest level, moved by r²SCAN's step from its k-point to the true top, and the gap of 5.2 eV is HSE06's by our DFT code. These values leave out spin–orbit coupling, which narrows the ground state's gap by 0.04 eV.", "As the Fermi level rises through the gap, the defect's charge seems to go from +2 to 0, then −1, then −2. (+2/0) isn't settled: at a charge of +1, its electron might trap itself in so polar a crystal, and no distortion that would trap it was calculated. Whatever that state's energy, the charges +2 and 0 cross 0.35 eV above the valence-band top and 4.84 eV below the conduction-band bottom. The charge of 0 may not be stable at all, since the state at a charge of +1 may lie lower. (0/−1) lies 0.48 eV above the valence-band top and 4.70 eV below the conduction-band bottom. (−1/−2) lies 0.78 eV above the valence-band top and 4.40 eV below the conduction-band bottom.", "Counting from the valence-band top, the study from r²SCAN's energies, in the same gap, has (+2/−1) unsettled at 0.18 eV; (−1/−2) at 1.05 eV. That study's energy at a charge of −1 isn't plain r²SCAN's, whose self-interaction tends to spread a carrier. The trapped hole's energy is taken from its orbital, as calculated in the same structure without that carrier. Not all of that study's levels are settled.", "At a charge of −2, its 9 nearest O (at first 2.66 to 2.95 Å away) move about 0.15 Å outwards. At a charge of −1, with one unpaired electron and 76% of the atoms' spin on one O, its 9 nearest O (at first 2.66 to 2.95 Å away) move about 0.15 Å outwards. At a charge of 0, one O atom nearby moves 1.3 Å towards the site, and then has 1 O at 1.52 Å. At a charge of +2, one O atom nearby moves 1.7 Å towards the site, and then has 2 O at 1.48 Å, while one other O atom moves 1.1 Å towards the site.", "At a charge of +2, HSE06 leaves a force of 1.2 eV/Å, net of any in the perfect cell, on an atom, so that state might gain up to some tenths of an eV by relaxing. With self-interaction taken out, the study in r²SCAN traps a hole 1.05 eV from the valence-band top, at a charge of −1. Methods can differ by half an eV or more on such a carrier, even on one structure.", "HSE06 often makes so wide a gap too narrow, by a few tenths of an eV or, in the widest, by over 2 eV, so levels may lie further from one edge or both than is given, and one just inside the true gap may be missed."]}, "run_times": {"this_property": ["Our DFT code, r²SCAN single point (12 atoms, 64 k-points): 14 s on 4 vCPUs (AMD EPYC 7R43).", "Our DFT code, HSE06 single point with band energies (12 atoms, 25 k-points, bands at 5 k-points): 24 s on 16 vCPUs (AMD EPYC).", "Our DFT code, r²SCAN single point with band energies (12 atoms, 147 k-points, bands at 4 k-points): 14 s on 4 vCPUs (Intel Xeon Platinum 8488C).", "Our DFT code, r²SCAN DFPT Γ-point phonons, permittivity and Born charges with their ground state (12 atoms, 64 k-points, further k-points of its own for the field's response): 27 s on 16 vCPUs (Intel Xeon).", "pydefect, finite-size charge corrections, 34 runs: 2 to 8 s each on 4 vCPUs, summing to 1.8 min.", "Its runs, timed or not, include those on the perfect crystal, and the semilocal search for the defect's structures."]}}